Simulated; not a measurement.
{"formula": "Na2CoH2F8", "space_group": "C2/m", "property": "effective masses", "method": {"name": "r²SCAN+U without spin–orbit coupling or phonons, as the bare bands' conductivity masses, averaged over each edge's carriers at 300 K", "program": "The DFT code and BoltzTraP2 26.3.1"}, "notes": ["A carrier's mass is the harmonic mean over directions.", "The distance to the next band is the least at one k-point, among the states within 0.1 eV of the edge.", "A density-of-states mass is that of one band with both spins which would hold as many carriers.", "The moments are held in their order, which a real crystal may have lost at 300 K. Another order, even of nearly the same energy, can halve or double a heavy mass.", "Values are capped at 50 mₑ. A heavier mass is only rough, and the interpolation's noise can make it far too light.", "These masses can depend strongly on the U, and with the same U two codes differed by a quarter in one of our tests. Real carriers in such a crystal may hop as small polarons, which are left out.", "Coordinates of k are in the reciprocal axes of the conventional cell.", "The remaining notes are on the crystal's structure and ground state.", "In our tests on five chlorides and bromides, the gap in r²SCAN with a U was up to 1.5 eV too narrow. We have tested no fluoride, whose gap may be several eV too narrow.", "r²SCAN+U can choose the wrong magnetic order, or give one to a crystal that really has none."], "caution": "Some of these results are doubtful; see the notes after them.", "structure": {"cell": {"a": 7.333, "b": 7.832, "c": 5.279, "beta": 114.86}, "sites": [["Na", "4g", 0, 0.2613, 0], ["Co", "2c", 0, 0, 0.5], ["H", "4i", 0.3468, 0, 0.287], ["F", "4i", 0.1371, 0, 0.2808], ["F", "4i", 0.4558, 0, 0.2314], ["F", "8j", 0.1583, 0.1602, 0.7198]], "relaxed_in": "r²SCAN+U (U = 2.3 eV on Co)", "starting_structure": "a guess, made by putting other elements into another crystal's structure, and relaxing or resizing it with learned potentials"}, "values": {"electron_mass_mₑ": "over 50", "electron_masses_by_direction_mₑ": {"along b": "over 50", "at 21° from the normal to the ab plane": "over 50", "at 6° from [10−1]": "over 50"}, "electron_density_of_states_mass_mₑ": 18, "effective_density_of_conduction_states_at_300_K_per_cm3": 2e+21, "conduction_bottom_at": "zone-boundary point k = (0, 1, 0)", "distance_to_the_next_conduction_band_of_its_spin_eV": 0.7, "distance_to_the_conduction_bottom_of_the_other_spin_eV": 0.54, "hole_mass_mₑ": 12, "hole_masses_by_direction_mₑ": {"at 17° from c": 7.5, "at 17° from the normal to the bc plane": 16, "along b": 16}, "hole_density_of_states_mass_mₑ": 9.3, "effective_density_of_valence_states_at_300_K_per_cm3": 7.1e+20, "valence_top_at": "zone-boundary point k = (0, 1, 0)", "distance_to_the_next_valence_band_of_its_spin_eV": 0.0, "distance_to_the_valence_top_of_the_other_spin_eV": 0.32}, "ground_state": {"method": "r²SCAN+U", "program": "dft", "energy_above_hull_meV_per_atom": 0, "magnetic_order": "ferromagnetic", "kind_of_order_is_decided_in_this_method": false}, "notes_on_the_results": {"notes": ["Electrons, whose edge lies at the zone-boundary point k = (0, 1, 0): 61 mₑ along b, 79 at 21° from the normal to the ab plane and 900 at 6° from [10−1], with a harmonic mean of 100. Their density-of-states mass, that of one band with both spins which would hold as many carriers as all their valleys do, is 18.4 mₑ. At the edge's own wavevector, the next band of its spin lies 0.96 eV higher. Among the states within 0.1 eV of the edge, that vertical distance falls to about 0.70 eV. The other spin's edge lies about 0.54 eV higher.", "The gap of these bands, 2.22 eV, is well under HSE06's, 3.83, but HSE06 can overstate the gaps of such compounds, so either may be the nearer.", "The remaining notes are on the crystal's structure and ground state.", "The magnetic order is undecided, since the lowest states are too close to rank with confidence.", "The gap depends on the order: in r²SCAN+U and on the same k-points, another state, with opposed spins and no net moment, has a gap that is 0.07 eV wider."], "on_the_method": {"known_error": "We have no test on magnets or on bands as narrow as its electrons' and holes', whose masses depend strongly on the functional and the U, and whose real carriers often hop as small polarons."}}, "run_times": {"this_property": ["r²SCAN+U single point with band energies, 5 runs (13 atoms, 288 k-points, spin-polarised): from 15 s (bands at 114 k-points) to 80 s (bands at 320 k-points) on 16 vCPUs (Intel Xeon), summing to 3.7 min.", "BoltzTraP2, band interpolation and Boltzmann transport (13 atoms, 6 bands, 407 irreducible k-points): 8 s on 4 vCPUs (Intel Xeon).", "Together these used 59 vCPU-minutes."]}}